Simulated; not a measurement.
{"title": "Selective deposition: H₂ [hydrogen] on what CoCp₂ [bis(cyclopentadienyl)cobalt] leaves on amorphous Si₃N₄ with 4.3 NH₂ and 4.3 NH per nm²", "notation": "A star marks what is bound to the surface. Cp is cyclopentadienyl. Where an atom is called the face's, it may be the fragment's.", "series": [{"series": "Selective deposition: H₂ [hydrogen] on what CoCp₂ [bis(cyclopentadienyl)cobalt] leaves on each surface", "what_changes": "the surface"}, {"series": "Selective deposition: H₂ [hydrogen] on what each precursor leaves on amorphous Si₃N₄ with 4.3 NH₂ and 4.3 NH per nm²", "what_changes": "the precursor"}, {"series": "Selective deposition: each co-reactant on what CoCp₂ [bis(cyclopentadienyl)cobalt] leaves on amorphous Si₃N₄ with 4.3 NH₂ and 4.3 NH per nm²", "what_changes": "the co-reactant"}], "method": {"slab": "The slab was cut from a glass that learned NEP potentials quenched from the melt, and that r²SCAN+rVV10 relaxed to zero stress. Its lower part is held, and the cut bonds there are capped with H. The learned PET-MAD-S 1.6 annealed both the glass and the slab's top, and r²SCAN+rVV10 then chose among several forms. It carries the product of the fastest first reaction that was found, N–H* + CoCp₂ → N–Co(C₅H₅)* + CpH. For this record DFT relaxed all but the 39 held atoms of the slab's 115 (CoSi₃₁C₅H₃₂N₄₆), in a periodic cell of 10.73 by 10.87 Å at 87° (1.16 nm²) that is 27.5 Å high.", "dft": "Plane-wave PAW DFT in our DFT code, with a cutoff of 510 eV (around which the plane waves fade out), the Γ point alone, Gaussian smearing of 0.01 eV and a dipole correction. Each gas is one molecule in a box, at the same cutoff. Structures were converged on r²SCAN+rVV10's own forces, to 0.03 eV/Å unless a doubt says otherwise, by our optimiser, in which a learned potential only chooses the next point. Each energy is then a single point with a search for lower electronic states, magnetic ones included. The values in HSE06-D3(BJ), optB88-vdW, rev-vdW-DF2 and ωB97M-V are such single points on r²SCAN+rVV10's structures, and not those methods' own minima or saddles.", "search_for_poses": "The bound state is the lowest unreacted one that the searches for reactions met, so only places near the reacting sites were tried.", "search_for_reactions": "The sorts of reaction were chosen by rule, from the molecule's groups and the face's sites. Each was searched with the potential PET-MAD (PET-MAD-S 1.6, learned from r²SCAN without spin), with D3(BJ) added, from many docked starts at a few sites of each kind, by climbing from half-made bonds and by driving them. A second search with a learned potential proposed further paths. DFT followed the likeliest paths of the likeliest sorts, going by their tops and by how firmly their products are held. A product is its own path's, and a lower one may lie at another site. A saddle has a negative curvature in DFT, and was followed down on both sides. No barrier was searched for between the gas, the bound state and a path's own start. A lower path, or another reaction altogether, may exist.", "warnings": "The optimiser's points go through the program's interface for dynamics, which can warn of a trajectory's energy whenever the search jumps to an unrelated structure. A real change of electronic state at a given structure shows against its single point, and is then listed as a doubt.", "states": "All of these are r²SCAN+rVV10's, unless a key names another method. An atom's number is its place in the cell, and a bonded neighbour is any atom within about 1.3 times the sum of the covalent radii, which at a saddle can be a mere contact. Energies count from the surface before the step, with any arriving gas far away. An imaginary wavenumber is from DFT's curvature along a direction that the optimiser's model gave, so its size is a lower limit. Atoms' moments are Hirshfeld's. A slab's gap and edges are those of the whole thin slab at its k-points, surface states and underside included, so they aren't the material's own. Where a molecule has no bound empty level, its LUMO is a state of its box. The dipole is the whole cell's, and is positive where its positive end is on top. Lists of vibrations hold the other atoms still, and so can give a smaller imaginary one. Positions are those of the molecule and the atoms that hold it, with the vacuum along +z."}, "known_errors": ["This method's transition states missed our check against measurements: r²SCAN+rVV10 put 18 of 19, mostly of small molecules on silicon and metals, lower against the gas than experiments do, and was off by 0.38 eV on average (76% of their mean size, or 3.7 decades in a rate at 250 °C), and rev-vdW-DF2 by 0.30 eV (59%). A second check judged r²SCAN+rVV10's mean errors by pass marks that we fixed beforehand. Its measurements are mostly of small molecules, and its desorptions mostly of weakly bound ones, near 200 K. The 55 free-energy barriers to desorption from metals were 22% off, mostly too high, which passes, but is no better than guessing one value for all (rev-vdW-DF2 was 30% off, mostly too low, and misses). Without Au and Ag r²SCAN+rVV10's error is 32%, which would miss. The 31 on bare oxides and graphite were 18% off, which passes (rev-vdW-DF2 was 29% off, and misses). The 20 prefactors of desorption were 1.5 decades off, mostly too high, which only just passes, but is no better than guessing one value for all. The 16 free-energy barriers to a first reaction on metals were 26% off, mostly too low, which misses (rev-vdW-DF2 was 26% off, mostly too low, and misses). The 14 free-energy barriers to a layer's decomposition on metals were 51% off, mostly too high, which misses, and is no better than guessing one value for all (rev-vdW-DF2 was 50% off, and misses). The worst was four times too high, in a perfect layer that left its fragments no free site, and 3 more layers gave no value. The 10 chances that a precursor reacts at a collision were 4.2 decades off, too high in 8, which misses, and is no better than guessing one value for all (rev-vdW-DF2 was 4.0 decades off, too high in 8, and misses). About half of those references are our estimates from the dose that saturates a face, whereas the calculation is for its best site. The 12 chances that H₂ or CH₄ reacts at a collision with a metal were 1.6 decades off, too high in 12, which passes (rev-vdW-DF2 was 1.0 decades off, too high in 10, and passes). The 43 full layers' densities were 27% off, which misses. On metals the outcome was right for 42 of 43 molecules that react on heating, and 18 of 27 that leave whole, which misses. Another 5 of its slowest cases hadn't ended. No rate was checked for a precursor of Mo, Ru or Hf, on a native oxide, or for any precursor on a layer.", "In r²SCAN+rVV10, 39 bound states moved by 0.02 eV on average (1% of the binding), and by 0.2 eV at most. The tops of 34 fastest reactions moved by 0.11 eV (11% of the barrier): four were lower by 0.1 to 0.5 eV, and three were higher, the worst by 0.8 and 1.2 eV. Once a slower reaction's top fell by 0.5 eV, which made it the fastest. Both searches share their potentials and their rules for sites, so they can miss the same path.", "Four cases with cobalt's spin, three of them on its oxide, were repeated in VASP as r²SCAN+rVV10 single points. Of their 14 energies, 12 agree within 0.03 eV (by 1% of their mean size, on average). The other two are 0.4 and 1.1 eV higher in VASP (32% and 24%), which kept another spin in the first, and probably another electronic state in the second. Two repeats on the metal didn't finish.", "Outside the rates, energies are electronic ones, extrapolated to no smearing, with no zero-point, thermal or entropy terms and no spin–orbit coupling. They hold for this slab and coverage, and the slab's size wasn't varied for this case.", "The face is one ideal slab, without steps, defects or impurities other than any that its description names, and it carries one such molecule in each cell.", "These are calculated steps on ideal slabs, and no forecast of whether or where a film grows, even where the methods agree. A rule that we built on such steps called 22 of 50 published cases of selective deposition rightly (44%), where always saying “no selectivity” gets 25.", "The Si₃N₄ slab isn't in its lowest form. The values here count from the slab as it was prepared, unless they say otherwise."], "doubts": ["This is one patch of 1.2 nm² of one glass, whose sites differ from each other and from other patches'. Its top has tetrahedra that share an edge, which may be unusually reactive.", "The fragment is taken as given. By r²SCAN+rVV10 at 250 °C and 10 Pa it forms at 10^-8.1 s⁻¹ for each site. That first reaction has doubts of its own.", "Some of these results are doubtful; see the notes after them."], "binding": {"reference": "The binding counts from another form of the surface, 0.08 eV below the prepared one in r²SCAN+rVV10, which was met in this search, so that the surface's own rearrangement isn't taken for binding. “The surface alone” below is that form, whose levels and dipole can differ from the prepared one's.", "value": {"quantity": "adsorption energy, which is negative where it binds. With its sign turned it's the barrier to desorption, if none lies in the way of adsorption", "eV": {"r²SCAN+rVV10": -0.39, "HSE06-D3(BJ)": -0.32, "optB88-vdW": -0.27, "rev-vdW-DF2": -0.28, "ωB97M-V": -0.27}, "agreement": "The slab's 5 methods with dispersion agree on the sign, and span 0.12 eV, or 31% of r²SCAN+rVV10's value."}, "held_by": "2 bonds between its H and the face's Co", "shortest_distances_Å": {"its H to the face's Co": 1.54}, "its_most_stretched_bond": "H–H, by 20%", "states": {"the surface alone": {"bonded_neighbours_Å": {"Co105": "N100 1.84, N55 2.23, C108 2.03, C107 2.05, C110 2.09, C109 2.11, C106 2.12"}, "bader_charges_e": {"Co105": 0.86}, "moments_muB": {"cell": 1.0, "Co105": 0.88}, "gap_eV": {"r²SCAN+rVV10": 1.75, "HSE06-D3(BJ)": 3.4}, "band_edges_from_the_vacuum_eV": {"r²SCAN+rVV10": {"highest_filled": -4.13, "lowest_empty": -2.38}, "HSE06-D3(BJ)": {"highest_filled": -5.01, "lowest_empty": -1.62}}, "dipole_e_Å": 0.25}, "the free molecule": {"bonded_neighbours_Å": {"H116": "H117 0.74", "H117": "H116 0.74"}, "bader_charges_e": {"H116": 0.0, "H117": 0.0}, "homo_lumo_gap_eV": {"r²SCAN+rVV10": 10.91, "HSE06-D3(BJ)": 11.49}}, "the bound molecule": {"bonded_neighbours_Å": {"Co105": "H117 1.54, H116 1.55, N100 1.82, C109 2.07, C106 2.07, C108 2.08, C110 2.10, C107 2.11", "H116": "H117 0.89, Co105 1.55", "H117": "H116 0.89, Co105 1.54"}, "bader_charges_e": {"Co105": 0.82, "H116": -0.01, "H117": -0.03, "sum over the atoms from the gas": -0.04}, "moments_muB": {"cell": 1.0, "Co105": 0.8, "N100": 0.11}, "gap_eV": {"r²SCAN+rVV10": 2.02, "HSE06-D3(BJ)": 3.63}, "dipole_e_Å": 0.48}}, "vibrations": {"method": "r²SCAN+rVV10, harmonic, with imaginary wavenumbers written as negative", "moving_atoms": "H2", "zero_point_energy_less_the_reactants_eV": 0.18, "wavenumbers_per_cm": [2577, 1897, 1137, 687, 623, 396]}, "positions_Å": "Co105 5.88 6.56 14.84; H116 5.59 5.89 13.48; H117 6.20 5.39 13.89"}, "reactions": [{"sort": "scission of its H–H bond across the fragment's bond to the face", "equation": "Co(C₅H₅)* + H₂ → CoH(C₅H₅)* + H*, with that H on an atom that held the fragment", "reacting_bonds": {"where_the_path's_search_began": "with its hydrogen going to an NH bonded to one Co and one Si", "bonds_to_form": ["H117–N100", "Co105–H116"], "bonds_to_break": ["H116–H117"], "bonds_free_to_break_or_stay": ["Co105–N100"]}, "outcome": "One saddle was found on the path. The product has a lower form, which a learned potential found and DFT relaxed, and the way to it wasn't calculated. The reaction energy is that form's.", "reference": "Its energies count from another form of the surface, 0.08 eV below the prepared one in r²SCAN+rVV10.", "values": [{"quantity": "barrier, from the bound molecule to the highest saddle", "eV": {"r²SCAN+rVV10": 0.76, "HSE06-D3(BJ)": 0.67, "optB88-vdW": 0.81, "rev-vdW-DF2": 0.77, "ωB97M-V": 0.73}, "agreement": "The slab's 5 methods with dispersion span 0.14 eV, or 18% of r²SCAN+rVV10's value."}, {"quantity": "energy of the highest saddle, from the reactants apart", "eV": {"r²SCAN+rVV10": 0.38, "HSE06-D3(BJ)": 0.35, "optB88-vdW": 0.54, "rev-vdW-DF2": 0.49, "ωB97M-V": 0.46}, "agreement": "The slab's 5 methods with dispersion agree on the sign, and span 0.19 eV, or 50% of r²SCAN+rVV10's value."}, {"quantity": "reaction energy with all the products on the surface, from the reactants apart", "eV": {"r²SCAN+rVV10": -0.64, "HSE06-D3(BJ)": -0.73, "optB88-vdW": -0.48, "rev-vdW-DF2": -0.51, "ωB97M-V": -0.74}, "agreement": "The slab's 5 methods with dispersion agree on the sign, and span 0.26 eV, or 41% of r²SCAN+rVV10's value."}], "notes": ["The path was built on another form of the surface, to which the potential relaxed it. In DFT that lies 0.08 eV below the prepared one, whose place it takes as the reference."], "states": [{"state": "the path's start", "is": "a minimum", "energy_eV": -0.27, "lengths_Å": {"H117–N100": 2.44, "Co105–H116": 1.55, "H116–H117": 0.89, "Co105–N100": 1.83}, "bonded_neighbours_Å": {"N100": "H101 1.01, Si64 1.71, Co105 1.83", "Co105": "H116 1.55, H117 1.55, N100 1.83, C107 2.05, C106 2.09, C110 2.10, C108 2.10, C109 2.11", "H116": "H117 0.89, Co105 1.55", "H117": "H116 0.89, Co105 1.55"}, "bader_charges_e": {"N100": -1.64, "Co105": 0.83, "H116": -0.03, "H117": -0.03, "sum over the atoms from the gas": -0.06}, "moments_muB": {"cell": 1.0, "Co105": 0.79, "N100": 0.12}, "gap_eV": {"r²SCAN+rVV10": 2.01, "HSE06-D3(BJ)": 3.49}, "dipole_e_Å": 0.49, "other_bonds_since_the_reactants": "Co105–H117 formed, and N55–Co105 parted"}, {"state": "the saddle", "is": "a saddle", "energy_eV": 0.38, "lengths_Å": {"H117–N100": 1.48, "Co105–H116": 1.58, "H116–H117": 0.99, "Co105–N100": 1.93}, "angles_deg": {"H116–H117–N100": 146, "Co105–N100–H117": 54, "H117–H116–Co105": 72, "N100–Co105–H116": 84}, "imaginary_wavenumber_per_cm": 913, "bonded_neighbours_Å": {"N100": "H101 1.01, Si64 1.71, Co105 1.93", "Co105": "H116 1.58, H117 1.59, N100 1.93, C110 2.06, C108 2.06, C106 2.07, C107 2.09, C109 2.09", "H116": "H117 0.99, Co105 1.58", "H117": "H116 0.99, Co105 1.59"}, "bader_charges_e": {"N100": -1.67, "Co105": 0.81, "H116": -0.23, "H117": 0.24, "sum over the atoms from the gas": 0.01}, "moments_muB": {"cell": 1.0, "Co105": 0.9}, "gap_eV": {"r²SCAN+rVV10": 2.0, "HSE06-D3(BJ)": 3.87}, "dipole_e_Å": 0.33, "other_bonds_since_the_reactants": "N55–Co105 parted"}, {"state": "the path's end", "is": "a minimum", "energy_eV": -0.51, "lengths_Å": {"H117–N100": 1.02, "Co105–H116": 1.51, "H116–H117": 2.35, "Co105–N100": 1.97}, "bonded_neighbours_Å": {"N100": "H101 1.02, H117 1.02, Si64 1.78, Co105 1.97", "Co105": "H116 1.51, N100 1.97, C106 2.01, C110 2.05, C107 2.08, C108 2.09, C109 2.10", "H116": "Co105 1.51", "H117": "N100 1.02"}, "bader_charges_e": {"N100": -1.5, "Co105": 0.72, "H116": -0.35, "H117": 0.4, "sum over the atoms from the gas": 0.05}, "moments_muB": {"cell": 1.0, "Co105": 0.94}, "gap_eV": {"r²SCAN+rVV10": 2.1, "HSE06-D3(BJ)": 3.87}, "dipole_e_Å": -0.1, "other_bonds_since_the_reactants": "N55–Co105 parted"}, {"state": "the settled product", "bonded_neighbours_Å": {"N100": "H117 1.02, H101 1.02, Si64 1.78, Co105 1.98", "Co105": "H116 1.50, N100 1.98, C107 2.01, C106 2.06, C108 2.08, C110 2.11, C109 2.11", "H116": "Co105 1.50", "H117": "N100 1.02"}, "bader_charges_e": {"N100": -1.52, "Co105": 0.71, "H116": -0.34, "H117": 0.39}, "moments_muB": {"cell": 1.0, "Co105": 0.94}, "gap_eV": {"r²SCAN+rVV10": 2.1, "HSE06-D3(BJ)": 3.9}, "dipole_e_Å": -0.01}], "vibrations_at_its_top": {"method": "r²SCAN+rVV10, harmonic, with imaginary wavenumbers written as negative", "moving_atoms": "H3N", "zero_point_energy_less_the_reactants_eV": 0.11, "wavenumbers_per_cm": [3482, 1965, 1913, 1217, 1007, 935, 753, 499, 486, 318, 250, -899]}, "positions_Å": {"the saddle": "Si64 7.88 7.49 12.58; N100 6.95 7.43 14.01; H101 6.14 8.03 14.11; Co105 7.58 6.74 15.70; H116 6.31 5.80 15.59; H117 6.43 6.25 14.72", "the settled product": "Si64 7.93 7.48 12.52; N100 7.05 7.48 14.07; H101 6.20 8.04 14.10; Co105 8.30 8.10 15.47; C106 8.45 8.36 17.52; C107 9.54 8.97 16.80; C108 9.01 9.99 15.96; C109 7.60 9.98 16.12; C110 7.26 8.98 17.08; H116 9.32 7.05 15.10; H117 6.80 6.52 14.31"}}, {"sort": "transfer of its hydrogen to the fragment's C₅H₅", "equation": "Co(C₅H₅)* + H₂ → CoH* + CpH", "reacting_bonds": {"where_the_path's_search_began": "at the grafted Co, with the molecule's hydrogen going straight to the C₅H₅", "bonds_to_form": ["H117–C107", "Co105–H116"], "bonds_to_break": ["H116–H117"], "bonds_free_to_break_or_stay": ["Co105–C106", "Co105–C107", "Co105–C108", "Co105–C109", "Co105–C110"]}, "outcome": "One saddle was found on the path. The product has a lower form, which a learned potential found and DFT relaxed, and the way to it wasn't calculated.", "doubts": ["Some of these results are doubtful; see the notes after them."], "reference": "Its energies count from another form of the surface, 0.08 eV below the prepared one in r²SCAN+rVV10.", "values": [{"quantity": "barrier, from the bound molecule to the highest saddle", "eV": {"r²SCAN+rVV10": 0.71, "HSE06-D3(BJ)": 0.9, "optB88-vdW": 0.67, "rev-vdW-DF2": 0.65, "ωB97M-V": 0.96}, "agreement": "The slab's 5 methods with dispersion span 0.31 eV, or 44% of r²SCAN+rVV10's value."}, {"quantity": "energy of the highest saddle, from the reactants apart", "eV": {"r²SCAN+rVV10": 0.32, "HSE06-D3(BJ)": 0.58, "optB88-vdW": 0.4, "rev-vdW-DF2": 0.37, "ωB97M-V": 0.69}, "agreement": "The slab's 5 methods with dispersion agree on the sign, and span 0.37 eV, or 116% of r²SCAN+rVV10's value."}, {"quantity": "reaction energy with all the products on the surface, from the reactants apart", "eV": {"r²SCAN+rVV10": 0.27, "HSE06-D3(BJ)": 0.42, "optB88-vdW": 0.33, "rev-vdW-DF2": 0.36, "ωB97M-V": 0.51}, "agreement": "The slab's 5 methods with dispersion agree on the sign, and span 0.24 eV, or 89% of r²SCAN+rVV10's value."}, {"quantity": "reaction energy with the by-product in the gas, from the reactants apart", "eV": {"r²SCAN+rVV10": 1.42, "HSE06-D3(BJ)": 1.26, "optB88-vdW": 1.52, "rev-vdW-DF2": 1.48, "ωB97M-V": 1.41}, "agreement": "The slab's 5 methods with dispersion agree on the sign, and span 0.26 eV, or 18% of r²SCAN+rVV10's value."}, {"quantity": "the same, with the product in its settled form", "eV": {"r²SCAN+rVV10": 1.27, "HSE06-D3(BJ)": 0.67, "optB88-vdW": 1.77, "rev-vdW-DF2": 1.8, "ωB97M-V": 0.77}, "agreement": "The slab's 5 methods with dispersion agree on the sign, and span 1.13 eV, or 89% of r²SCAN+rVV10's value."}, {"quantity": "desorption energy of the by-product, which includes the surface's relaxation afterwards, with no barrier searched for", "eV": {"r²SCAN+rVV10": 1.16, "HSE06-D3(BJ)": 0.84, "optB88-vdW": 1.18, "rev-vdW-DF2": 1.12, "ωB97M-V": 0.9}, "agreement": "The slab's 5 methods with dispersion agree on the sign, and span 0.34 eV, or 29% of r²SCAN+rVV10's value."}], "notes": ["The path was built on another form of the surface, to which the potential relaxed it. In DFT that lies 0.08 eV below the prepared one, whose place it takes as the reference."], "states": [{"state": "the saddle", "is": "a saddle", "energy_eV": 0.32, "lengths_Å": {"H117–C107": 1.36, "Co105–H116": 1.46, "H116–H117": 2.18, "Co105–C106": 2.07, "Co105–C107": 2.04, "Co105–C108": 2.11, "Co105–C109": 2.11, "Co105–C110": 2.09}, "angles_deg": {"H116–H117–C107": 113, "Co105–C107–H117": 51, "H117–H116–Co105": 47, "C106–Co105–H116": 94, "C107–Co105–H116": 116, "C108–Co105–H116": 157, "C109–Co105–H116": 147, "C110–Co105–H116": 108}, "imaginary_wavenumber_per_cm": 429, "bonded_neighbours_Å": {"Co105": "H116 1.46, H117 1.59, N100 1.81, C107 2.04, C106 2.07, C110 2.09, C109 2.11, C108 2.11", "C106": "H111 1.08, C110 1.40, C107 1.47, Co105 2.07", "C107": "H112 1.09, H117 1.36, C108 1.47, C106 1.47, Co105 2.04", "C108": "H113 1.08, C109 1.40, C107 1.47, Co105 2.11", "C109": "H114 1.08, C108 1.40, C110 1.44, Co105 2.11", "C110": "H115 1.08, C106 1.40, C109 1.44, Co105 2.09", "H116": "Co105 1.46", "H117": "C107 1.36, Co105 1.59"}, "bader_charges_e": {"Co105": 0.81, "C106": -0.11, "C107": -0.09, "C108": -0.11, "C109": -0.09, "C110": -0.09, "H116": -0.2, "H117": -0.02}, "moments_muB": {"cell": 1.0, "Co105": 0.85, "N100": 0.13}, "gap_eV": {"r²SCAN+rVV10": 1.92, "HSE06-D3(BJ)": 3.59}, "dipole_e_Å": 0.75, "other_bonds_since_the_reactants": "N55–Co105 parted"}, {"state": "the path's end", "is": "a minimum", "energy_eV": 0.27, "lengths_Å": {"H117–C107": 1.11, "Co105–H116": 1.48, "H116–H117": 3.05, "Co105–C106": 2.05, "Co105–C107": 2.31, "Co105–C108": 2.12, "Co105–C109": 2.08, "Co105–C110": 2.03}, "bonded_neighbours_Å": {"Co105": "H116 1.48, N100 1.82, C110 2.03, C106 2.05, C109 2.08, C108 2.12, C107 2.31", "C106": "H111 1.08, C110 1.39, C107 1.51, Co105 2.05", "C107": "H112 1.10, H117 1.11, C108 1.51, C106 1.51, Co105 2.31", "C108": "H113 1.08, C109 1.39, C107 1.51, Co105 2.12", "C109": "H114 1.08, C108 1.39, C110 1.44, Co105 2.08", "C110": "H115 1.08, C106 1.39, C109 1.44, Co105 2.03", "H116": "Co105 1.48", "H117": "C107 1.11"}, "bader_charges_e": {"Co105": 0.84, "C106": -0.14, "C107": 0.0, "C108": -0.13, "C109": -0.1, "C110": -0.1, "H116": -0.25, "H117": 0.02}, "moments_muB": {"cell": 1.0, "Co105": 1.03}, "gap_eV": {"r²SCAN+rVV10": 1.52, "HSE06-D3(BJ)": 2.84}, "dipole_e_Å": 0.79, "other_bonds_since_the_reactants": "N55–Co105 parted"}, {"state": "the surface after the step", "is": "a minimum", "lengths_Å": {"Co105–H116": 1.5}, "bonded_neighbours_Å": {"Co105": "H116 1.50, N100 1.86, N67 1.99, Si52 2.24", "H116": "Co105 1.50"}, "bader_charges_e": {"Co105": 0.7, "H116": -0.34}, "moments_muB": {"cell": 1.0, "Co105": 1.0}, "gap_eV": {"r²SCAN+rVV10": 1.99, "HSE06-D3(BJ)": 3.76}, "band_edges_from_the_vacuum_eV": {"r²SCAN+rVV10": {"highest_filled": -4.64, "lowest_empty": -2.65}, "HSE06-D3(BJ)": {"highest_filled": -5.77, "lowest_empty": -2.01}}, "dipole_e_Å": 0.07, "other_bonds_since_the_reactants": "N43–Si52, Si52–Co105 and N67–Co105 formed, and N55–Co105 parted"}, {"state": "the settled product", "bonded_neighbours_Å": {"Co105": "H116 1.57, N100 1.90, N67 2.07", "H116": "Co105 1.57"}, "bader_charges_e": {"Co105": 0.96, "H116": -0.45}, "moments_muB": {"cell": 3.0, "Co105": 2.67, "N100": 0.11}, "gap_eV": {"r²SCAN+rVV10": 1.93, "HSE06-D3(BJ)": 3.65}, "dipole_e_Å": 0.08}], "notes_on_the_results": {"doubts": ["Its rate has the by-product leave before the product takes its settled form. If the two go together, the reaction may last more readily than its rate says, by up to 1.5 decades in r²SCAN+rVV10 at 250 °C."]}}], "rates": {"about": "Rates are by transition-state theory, from each named method's energies on r²SCAN+rVV10's structures, with a value for each temperature. The spread is the range of the methods' logarithms. rev-vdW-DF2 and optB88-vdW are close kin, so their agreement shows little. Gases are ideal, with their translation, rigid rotation, symmetry number and spin. Calculated vibrations are r²SCAN+rVV10's harmonic ones, of the whole molecule and of the surface's light atoms that it engages. A small imaginary one counts as real, and any under 50 cm⁻¹ is raised to that. Every site is taken to cover 0.2 nm², to match the calculated one, to ignore its neighbours and to trap each molecule that strikes it while it's empty. Desorption follows from that by detailed balance. “At once” marks a constant over kT/h, about 10¹³ s⁻¹, where this theory fails and no spread is given. A reaction's rate is how fast an unreacted site is converted for good, if that were its only reaction. A product can fall back until its by-product leaves, or until a further step uses it up, which is assumed to take a second. Only the time that a site spends unreacted is counted, so a rate can exceed that step's. The rate includes the wait for a molecule, so it can't exceed the collisions, and methods that all reach that limit may still differ on the barrier. Tunnelling, other conformers and a weakly bound molecule's free gliding are left out, so the spread isn't the whole error. These are single steps on an ideal face, and not rates of growth.", "celsius": [150, 250, 350, 450], "gas_pressure_Pa": 10, "log10_collisions_with_a_site_per_second": [5.3, 5.2, 5.2, 5.1], "the_whole_molecule": {"vibrations": "calculated", "entropy_of_adsorption_J_per_mol_K_at_250_C_and_1_bar": -128, "desorption": {"log10_prefactor_per_second_at_250_C": 15.7, "arrhenius_activation_energy_eV_at_250_C": {"r²SCAN+rVV10": 0.28}, "log10_rate_constant_per_second": {"r²SCAN+rVV10": [12.3, 13.0, "at once", "at once"], "rev-vdW-DF2": ["at once", "at once", "at once", "at once"], "optB88-vdW": ["at once", "at once", "at once", "at once"], "HSE06-D3(BJ)": ["at once", "at once", "at once", "at once"], "ωB97M-V": ["at once", "at once", "at once", "at once"]}}, "log10_share_of_sites_taken_if_it_did_not_react": {"r²SCAN+rVV10": [-7.1, -7.8, -8.2, -8.6], "rev-vdW-DF2": [-8.4, -8.8, -9.1, -9.3], "optB88-vdW": [-8.4, -8.9, -9.2, -9.4], "HSE06-D3(BJ)": [-7.9, -8.4, -8.8, -9.0], "ωB97M-V": [-8.5, -8.9, -9.2, -9.4], "spread": [1.4, 1.1, 1.0, 0.8]}}, "reactions": [{"equation": "Co(C₅H₅)* + H₂ → CoH(C₅H₅)* + H*, with that H on an atom that held the fragment", "note": "By r²SCAN+rVV10 at 150 °C its product mostly falls back, so its rate rests on the assumed further step, and would be higher if that is quicker.", "vibrations": "calculated", "over_its_transition_state_from_the_bound_molecule": {"log10_prefactor_per_second_at_250_C": 13.3, "arrhenius_activation_energy_eV_at_250_C": {"r²SCAN+rVV10": 0.72, "rev-vdW-DF2": 0.72, "optB88-vdW": 0.77, "HSE06-D3(BJ)": 0.63, "ωB97M-V": 0.68}, "log10_rate_constant_per_second": {"r²SCAN+rVV10": [4.7, 6.4, 7.5, 8.3], "rev-vdW-DF2": [4.7, 6.4, 7.5, 8.3], "optB88-vdW": [4.1, 5.9, 7.1, 8.0], "HSE06-D3(BJ)": [5.8, 7.3, 8.2, 8.9], "ωB97M-V": [5.2, 6.7, 7.8, 8.6], "spread": [1.7, 1.4, 1.1, 0.9]}}, "log10_reverse_rate_constant_per_second": {"r²SCAN+rVV10": [2.6, 4.7, 6.0, 7.1], "rev-vdW-DF2": [2.9, 4.9, 6.3, 7.2], "optB88-vdW": [2.6, 4.6, 6.0, 7.0], "HSE06-D3(BJ)": [1.8, 4.0, 5.5, 6.6], "ωB97M-V": [0.4, 2.9, 4.6, 5.8], "spread": [2.5, 2.0, 1.7, 1.4]}, "log10_rate_of_first_reaching_its_product_per_site_per_second": {"r²SCAN+rVV10": [-2.4, -1.4, -0.8, -0.3], "rev-vdW-DF2": [-3.7, -2.5, -1.6, -1.0], "optB88-vdW": [-4.3, -3.0, -2.1, -1.4], "HSE06-D3(BJ)": [-2.0, -1.1, -0.5, -0.1], "ωB97M-V": [-3.3, -2.2, -1.4, -0.9], "spread": [2.3, 1.9, 1.6, 1.3]}, "log10_rate_per_site_per_second_if_it_were_the_only_reaction": {"r²SCAN+rVV10": [-5.0, -6.1, -6.8, -7.3], "rev-vdW-DF2": [-6.6, -7.3, -7.9, -8.3], "optB88-vdW": [-6.9, -7.6, -8.1, -8.5], "HSE06-D3(BJ)": [-3.9, -5.2, -6.1, -6.7], "ωB97M-V": [-3.9, -5.1, -6.0, -6.6], "spread": [3.0, 2.5, 2.1, 1.9]}}, {"equation": "Co(C₅H₅)* + H₂ → CoH* + CpH", "vibrations": "calculated", "over_its_transition_state_from_the_bound_molecule": {"log10_prefactor_per_second_at_250_C": 13.3, "arrhenius_activation_energy_eV_at_250_C": {"r²SCAN+rVV10": 0.68, "rev-vdW-DF2": 0.62, "optB88-vdW": 0.64, "HSE06-D3(BJ)": 0.87, "ωB97M-V": 0.93}, "log10_rate_constant_per_second": {"r²SCAN+rVV10": [5.2, 6.7, 7.8, 8.5], "rev-vdW-DF2": [5.9, 7.3, 8.3, 9.0], "optB88-vdW": [5.6, 7.1, 8.1, 8.8], "HSE06-D3(BJ)": [3.0, 4.9, 6.3, 7.2], "ωB97M-V": [2.2, 4.3, 5.8, 6.8], "spread": [3.7, 3.0, 2.5, 2.2]}}, "log10_reverse_rate_constant_per_second": {"r²SCAN+rVV10": [12.9, 12.9, 12.9, 12.9], "rev-vdW-DF2": ["at once", "at once", "at once", "at once"], "optB88-vdW": [12.8, 12.8, 12.8, 12.8], "HSE06-D3(BJ)": [11.7, 11.9, 12.1, 12.2], "ωB97M-V": [11.4, 11.7, 11.9, 12.0]}, "desorption_of_its_by_product": {"log10_prefactor_per_second_at_250_C": 17.3, "arrhenius_activation_energy_eV_at_250_C": {"r²SCAN+rVV10": 1.05, "rev-vdW-DF2": 1.01, "optB88-vdW": 1.08, "HSE06-D3(BJ)": 0.73, "ωB97M-V": 0.8}, "log10_rate_constant_per_second": {"r²SCAN+rVV10": [4.7, 7.1, 8.7, 9.9], "rev-vdW-DF2": [5.2, 7.5, 9.1, 10.2], "optB88-vdW": [4.4, 6.9, 8.5, 9.7], "HSE06-D3(BJ)": [8.5, 10.2, 11.3, 12.1], "ωB97M-V": [7.8, 9.6, 10.8, 11.7], "spread": [4.1, 3.3, 2.8, 2.4]}}, "log10_chance_that_a_colliding_molecule_reacts_before_it_leaves": {"r²SCAN+rVV10": [-15.4, -12.0, -9.8, -8.2], "rev-vdW-DF2": [-16.0, -12.6, -10.2, -8.6], "optB88-vdW": [-16.5, -12.9, -10.5, -8.8], "HSE06-D3(BJ)": [-13.4, -10.4, -8.5, -7.3], "ωB97M-V": [-15.2, -11.9, -9.7, -8.3], "spread": [3.1, 2.5, 2.0, 1.5]}, "log10_rate_per_site_per_second_if_it_were_the_only_reaction": {"r²SCAN+rVV10": [-10.1, -6.8, -4.6, -3.0], "rev-vdW-DF2": [-10.8, -7.3, -5.1, -3.4], "optB88-vdW": [-11.2, -7.7, -5.3, -3.7], "HSE06-D3(BJ)": [-8.1, -5.2, -3.3, -2.1], "ωB97M-V": [-10.0, -6.7, -4.5, -3.1], "spread": [3.1, 2.5, 2.0, 1.6]}}]}, "notes_on_the_results": {"doubts": ["The face has rearranged under the bound molecule, in that 1 of its Co–N bonds parted. The binding includes that, and no barrier to it was searched for.", "The bound molecule has a bond far longer than in the gas (H–H, by 20%), so it's only loosely called whole."]}, "run_times": ["r²SCAN+rVV10 relaxation in our DFT code, with the learned potential PET-MAD choosing the steps, 12 runs (106 to 117 atoms): 141 to 723 s each on 16 vCPUs (AMD EPYC, Intel Xeon).", "r²SCAN+rVV10 single point in our DFT code, with a search for lower electronic states, 18 runs (106 to 117 atoms): 75 to 360 s each on 16 vCPUs (AMD EPYC, Intel Xeon).", "r²SCAN+rVV10 relaxation of a molecule in our DFT code, with the learned potential PET-MAD choosing the steps, 2 runs (2 to 11 atoms): 15 to 24 s each on 8 vCPUs (AMD EPYC).", "r²SCAN+rVV10 single point of a molecule in our DFT code, with a search for lower electronic states, 2 runs (2 to 11 atoms): 15 to 30 s each on 8 vCPUs (AMD EPYC).", "search for the step's paths with the learned potential PET-MAD and D3(BJ), 2 runs (117 atoms): 2,961 to 6,878 s each on 16 vCPUs (AMD EPYC, Intel Xeon).", "first guesses at the step's saddles with the learned potential PET-MAD and D3(BJ), 2 runs (117 atoms): 393 to 525 s each on 16 vCPUs (AMD EPYC, Intel Xeon).", "searches for saddles and their ends with a learned potential, and not DFT, 6 runs (117 atoms): 10 to 402 s each on one shared H100.", "turning groups about their bonds, with no energies, 2 runs: 3 s each on 4 vCPUs (AMD EPYC).", "checks of the proposed structures with the learned potential PET-MAD and D3(BJ), 2 runs (117 atoms): 482 to 540 s each on 8 vCPUs (AMD EPYC).", "r²SCAN+rVV10 search for saddles and their ends in our DFT code, with the learned potential PET-MAD choosing the steps, 2 runs (117 atoms): 2,024 to 2,379 s each on 32 vCPUs (Intel Xeon).", "anneals by molecular dynamics, and relaxations with a learned potential, and not DFT, 2 runs (106 to 117 atoms): 39 to 64 s each on one shared H100.", "rev-vdW-DF2 single point in our DFT code, with a search for lower electronic states, 4 runs (106 to 117 atoms): 58 to 176 s each on 16 vCPUs (AMD EPYC, Intel Xeon).", "optB88-vdW single point in our DFT code, with a search for lower electronic states, 4 runs (106 to 117 atoms): 43 to 76 s each on 16 vCPUs (AMD EPYC, Intel Xeon).", "HSE06-D3(BJ) single point in our DFT code, with a search for lower electronic states, 4 runs (106 to 117 atoms): 241 to 770 s each on 16 vCPUs (AMD EPYC, Intel Xeon).", "ωB97M-V single point in our DFT code, with a search for lower electronic states, 4 runs (106 to 117 atoms): 891 to 3,120 s each on 16 vCPUs (AMD EPYC, Intel Xeon).", "rev-vdW-DF2 single point of a molecule in our DFT code, with a search for lower electronic states, 2 runs (2 to 11 atoms): 9 to 24 s each on 8 vCPUs (AMD EPYC).", "optB88-vdW single point of a molecule in our DFT code, with a search for lower electronic states, 2 runs (2 to 11 atoms): 10 to 24 s each on 8 vCPUs (AMD EPYC).", "HSE06-D3(BJ) single point of a molecule in our DFT code, with a search for lower electronic states, 2 runs (2 to 11 atoms): 16 to 30 s each on 8 vCPUs (AMD EPYC, Intel Xeon).", "ωB97M-V single point of a molecule in our DFT code, with a search for lower electronic states, 2 runs (2 to 11 atoms): 22 to 77 s each on 8 vCPUs (AMD EPYC).", "rev-vdW-DF2 single points on 3 structures in our DFT code, with a search for lower electronic states (117 atoms): 439 s on 16 vCPUs (Intel Xeon).", "optB88-vdW single points on 3 structures in our DFT code, with a search for lower electronic states (117 atoms): 210 s on 16 vCPUs (AMD EPYC).", "HSE06-D3(BJ) single points on 3 structures in our DFT code, with a search for lower electronic states (117 atoms): 857 s on 16 vCPUs (Intel Xeon).", "ωB97M-V single points on 3 structures in our DFT code, with a search for lower electronic states (117 atoms): 2,292 s on 16 vCPUs (AMD EPYC).", "rev-vdW-DF2 single points on 4 structures in our DFT code, with a search for lower electronic states (117 atoms): 209 s on 16 vCPUs (AMD EPYC).", "optB88-vdW single points on 4 structures in our DFT code, with a search for lower electronic states (117 atoms): 345 s on 16 vCPUs (AMD EPYC).", "HSE06-D3(BJ) single points on 4 structures in our DFT code, with a search for lower electronic states (117 atoms): 2,295 s on 16 vCPUs (Intel Xeon).", "ωB97M-V single points on 4 structures in our DFT code, with a search for lower electronic states (117 atoms): 4,363 s on 16 vCPUs (Intel Xeon).", "r²SCAN+rVV10 force constants by finite differences in our DFT code, 9 runs (106 to 117 atoms): 268 to 3,176 s each on 16 vCPUs (Intel Xeon).", "r²SCAN+rVV10 force constants by finite differences in our DFT code, 2 runs (2 to 11 atoms): 29 to 257 s each on 8 vCPUs (AMD EPYC)."]}